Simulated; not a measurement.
{"formula": "Li3TbSc2Se6", "space_group": "C2/m", "property": "effective masses", "method": {"name": "r²SCAN without spin–orbit coupling or phonons, as the bare bands' conductivity masses, averaged over each edge's carriers at 300 K", "program": "Our DFT code and BoltzTraP2 26.3.1", "known_error": "We have no test with 4f electrons in the core, and in our tests against HSE06 with spin–orbit coupling, r²SCAN's mean masses were 8% off for the electrons of 12 semiconductors and 13% off for the holes of nine, which were mostly too light."}, "notes": ["A carrier's mass is the harmonic mean over directions.", "The distance to the next band is the least at one k-point, among the states within 0.1 eV of the edge.", "Real 4f levels, which are left out, can lie within the gap, and then take the place of a band edge.", "Coordinates of k are in the reciprocal axes of the conventional cell.", "The remaining notes are on the crystal's structure and ground state.", "Tb is calculated as trivalent, with its 4f electrons held in the core, so their moment and levels are left out. Its PAW file is pslibrary's, regenerated with an added f projector that was set by agreement with VASP.", "The gap in r²SCAN is typically 20 to 30% too narrow, by our tests."], "structure": {"cell": {"a": 6.813, "b": 11.805, "c": 6.82, "beta": 109.45}, "sites": [["Li", "2a", 0, 0, 0], ["Li", "4g", 0, 0.3326, 0], ["Tb", "2d", 0, 0.5, 0.5], ["Sc", "4h", 0, 0.1668, 0.5], ["Se", "4i", 0.2353, 0, 0.7459], ["Se", "8j", 0.2453, 0.1733, 0.2559]], "relaxed_in": "r²SCAN", "starting_structure": "a calculated one from the Alexandria database"}, "values": {"electron_mass_mₑ": 0.58, "electron_masses_by_direction_mₑ": {"along b": 0.5, "at 8° from a": 0.54, "at 8° from the normal to the ab plane": 0.77}, "electron_density_of_states_mass_mₑ": 1.3, "effective_density_of_conduction_states_at_300_K_per_cm3": 3.8e+19, "conduction_bottom_at": "zone-boundary point k = (0, 1, 0)", "distance_to_the_next_conduction_band_eV": 0.3, "hole_mass_mₑ": 0.78, "hole_masses_by_direction_mₑ": {"at 3° from the normal to the ab plane": 0.7, "along b": 0.82, "at 3° from a": 0.85}, "hole_density_of_states_mass_mₑ": 2.3, "effective_density_of_valence_states_at_300_K_per_cm3": 8.6e+19, "valence_top_at": "Γ", "distance_to_the_next_valence_band_eV": 0.0}, "ground_state": {"method": "r²SCAN", "program": "our DFT code", "energy_above_hull_meV_per_atom": 7, "magnetic_order_without_4f_moments": "none"}, "notes_on_the_results": {"notes": ["Two bands meet at the valence top, to within 5 meV."]}, "run_times": {"this_property": ["Our DFT code, r²SCAN single point with band energies, 5 runs (12 atoms, 36 k-points): from 9 s (bands at 68 k-points) to 31 s (bands at 320 k-points) on 16 vCPUs (Intel Xeon), summing to 96 s.", "BoltzTraP2, band interpolation and Boltzmann transport (12 atoms, 6 bands, 584 irreducible k-points): 9 s on 4 vCPUs (Intel Xeon).", "Together these used 26 vCPU-minutes."]}}